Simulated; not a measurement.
{"formula": "MgTiO(BO3)", "space_group": "Pmc2_1", "property": "Bader charges", "method": {"name": "r²SCAN+U (U = 1.4 eV on Ti), with Bader's analysis of the density", "program": "our DFT code", "known_error": "In our tests on over 100 crystals, our DFT code's and VASP's mean charges of an element differed by 0.01 e in the median, and by about 0.3 e at most, in perchlorates, where our DFT code's match a calculation with all the electrons."}, "notes": ["Sites are numbered by element in the order of the structure's list, and are given only where an element's atoms differ by 0.05 e or more.", "A Bader charge is not an oxidation state: in a salt it's usually smaller, and in an alloy it also counts how the atoms share the space.", "Our own script averages the atoms' charges, and gives any maximum of the density on a bond between two like atoms of a non-metal or metalloid to those atoms.", "The remaining notes are on the crystal's structure and ground state.", "r²SCAN+U can choose the wrong magnetic order, or give one to a crystal that really has none.", "A U can give moments to a compound with one d electron that really has none, as it does the metal SrVO₃, and VO₂, whose ions really pair."], "structure": {"cell": {"a": 3.151, "b": 9.43, "c": 9.321}, "sites": [["Mg", "2a", 0, 0.0544, 0], ["Mg", "2a", 0, 0.3181, 0.4773], ["Ti", "2b", 0.5, 0.1788, 0.7178], ["Ti", "2b", 0.5, 0.4482, 0.2009], ["B", "2a", 0, 0.371, 0.9312], ["B", "2b", 0.5, 0.1293, 0.2638], ["O", "2a", 0, 0.1373, 0.6002], ["O", "2a", 0, 0.2398, 0.8669], ["O", "2a", 0, 0.3818, 0.077], ["O", "2a", 0, 0.495, 0.8511], ["O", "2b", 0.5, 0.0067, 0.3476], ["O", "2b", 0.5, 0.1202, 0.1195], ["O", "2b", 0.5, 0.2619, 0.3327], ["O", "2b", 0.5, 0.3729, 0.6123]], "relaxed_in": "r²SCAN+U (U = 1.4 eV on Ti)", "starting_structure": "a calculated one from the Alexandria database"}, "values": {"mean_charges_e": {"Mg": 1.77, "Ti": 2.07, "B": 2.42, "O": -1.56}, "charges_of_unlike_sites_e": {"O1": -1.43, "O2": -1.59, "O3": -1.53, "O4": -1.6, "O5": -1.62, "O6": -1.67, "O7": -1.63, "O8": -1.43}, "mean_basin_volumes_Å3": {"Mg": 4.7, "Ti": 8.3, "B": 1.5, "O": 13.7}}, "ground_state": {"method": "r²SCAN+U", "program": "our DFT code", "energy_above_hull_meV_per_atom": 0, "magnetic_order": "antiferromagnetic"}, "run_times": {"this_property": ["Our DFT code, r²SCAN+U single point with Bader charges (56 atoms, 72 k-points, spin-polarised): 2.2 min on 16 vCPUs (Intel Xeon)."]}}